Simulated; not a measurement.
{"formula": "Sc6P5", "space_group": "C2/m", "property": "relaxed structure and formation energy", "method": {"name": "r²SCAN", "program": "dft", "known_error": "On compounds other than oxides and halides in our tests, it missed measured formation enthalpies by 0.06 eV per atom and volumes by 1.6% on average. Its competing phases and elements may have used any of our builds. Put on one zero, their energies agreed within 0.13 meV per atom in nine of ten, but about one magnetic run in fifty ended in another state."}, "notes": ["A learned potential took the relaxation's first steps, and DFT finished it. No distortion of lower symmetry was looked for, except any that an order of spins or orbitals brings, so the crystal may be unstable against one.", "The hull is built from a list of measured and predicted phases of these elements, in the same method. Most of those were relaxed by a learned potential and then loosely by DFT, which in a few left the potential's cell as it was.", "In our tests the cohesive energies of 22 transition metals missed by 0.4 eV per atom on average, and a compound carries its elements' errors in proportion.", "The states at the Fermi level are averaged over about 0.1 eV.", "A label such as Sc1 counts that element's sites, in the structure's order.", "The formation energy is relative to hcp Sc (ferromagnetic in r²SCAN, unlike the real metal; the moments lower that metal by about 40 meV per Sc atom) and black P (measured enthalpies usually start from red P or else from white P, which lies higher).", "Our list of phases has no other structure of this formula, so none was compared."], "values": {"formation_energy_eV_per_atom": -1.547, "energy_above_hull_meV_per_atom": 24, "cohesive_energy_eV_per_atom": 5.28, "band_gap_eV": 0.0, "states_at_fermi_level_per_eV_per_atom": 0.25, "unenhanced_sommerfeld_coefficient_mJ_per_K2_per_mol_of_atoms": 0.6, "density_g_per_cm3": 3.19, "volume_Å3_per_atom": 20.08, "magnetic_order": "none", "dimensions_of_bonding": 3, "is_polar": false, "nearest_neighbours_Å": {"Sc–P": 2.57}, "neighbours": {"Sc1": "5 P (1 at 2.57, 2 at 2.63 and 2 at 2.64 Å) and 12 Sc at 3.68 to 3.85 Å", "Sc2": "5 P at 2.59 to 2.66 Å and 12 Sc at 3.66 to 3.85 Å", "P1": "6 Sc (2 at 2.57 and 4 at 2.65 Å)", "P2": "6 Sc (2 at 2.59, 2 at 2.63 and 2 at 2.66 Å)", "P3": "6 Sc (4 at 2.63 and 2 at 2.64 Å)"}, "lowest_mixture_of_other_formulas": [{"formula": "ScP", "space_group": "Fm-3m", "share_of_atoms": 0.545, "formation_energy_eV_per_atom": -1.693, "structure_is_from": "the Materials Project"}, {"formula": "Sc3P2", "space_group": "Pnma", "share_of_atoms": 0.455, "formation_energy_eV_per_atom": -1.425, "structure_is_from": "the Materials Project"}], "energy_above_that_mixture_meV_per_atom": 24}, "structure": {"cell": {"a": 6.472, "b": 11.185, "c": 6.472, "beta": 109.42}, "sites": [["Sc", "4i", 0.2421, 0, 0.7559], ["Sc", "8j", 0.2436, 0.1714, 0.2462], ["P", "2a", 0, 0, 0], ["P", "4g", 0, 0.3355, 0], ["P", "4h", 0, 0.167, 0.5]], "relaxed_in": "r²SCAN", "before_relaxation": {"source": "a calculated one from the Alexandria database", "space_group": "C2/m", "cell": {"a": 6.465, "b": 11.177, "c": 6.468, "beta": 109.41}, "sites": [["Sc", "4i", 0.2423, 0, 0.7558], ["Sc", "8j", 0.2436, 0.1713, 0.2465], ["P", "2a", 0, 0, 0], ["P", "4g", 0, 0.3354, 0], ["P", "4h", 0, 0.1668, 0.5]]}}, "notes_on_the_results": {"notes": ["Through its 5 P, each Sc shares edges with 8 Sc, and corners with 9 Sc (Sc–P–Sc 93 to 180°).", "The relaxed crystal is itself among the listed phases, one from Alexandria.", "No lower state came from starting with parallel spins."]}, "run_times": {"relaxation_and_ground_state": ["The learned potential PET-MAD, first guess at the structure, which DFT may not use (11 atoms): 17 s on 4 vCPUs (AMD EPYC).", "r²SCAN single point, 2 runs (11 atoms): 13 s (36 k-points, spin-polarised) and 13 s (160 k-points, light settings) on 4 vCPUs (AMD EPYC).", "r²SCAN single point, 3 runs (11 atoms): from 8 s (160 k-points, spin-polarised, light settings) to 14 s (8×8×8 k-mesh) on 16 vCPUs (AMD EPYC), summing to 31 s.", "r²SCAN relaxation (11 atoms, 192 k-points, 5 steps): 11 s on 16 vCPUs (AMD EPYC).", "r²SCAN single point with band energies (11 atoms, 6×6×6 k-mesh, bands at 282 k-points): 15 s on 16 vCPUs (AMD EPYC).", "Together these used 18 vCPU-minutes."]}}